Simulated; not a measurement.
{"series": "Dopants on 3.12% of the Te sites of ZnTe (5.6×10²⁰ cm⁻³)", "what_changes": "the dopant", "about": "These values are gathered from the members' own records, and the series may have further members that aren't given here. A pair of members is compared in the methods that have both. The methods disagree on it if two put it in opposite orders, each by more than any stated margin, and it's otherwise too close to tell if one is within that margin. Signs are counted likewise. A percentage is null where the mean size is within the margin. Agreement between methods doesn't show that they're right.", "quantities": [{"quantity": "free electrons for each dopant, with holes negative", "methods_and_checks": ["Plane-wave PAW calculations in VASP 6.6.1 (our patched build) of ordered supercells with the undoped lattice, on r²SCAN's structures (with rVV10 in a layered host), with no spin–orbit coupling. Our own script unfolds their bands onto the host's."], "agreement": {"margin": 0.15, "all methods": {"on_each_pair's_order": {"agree": 8, "disagree": 0, "too_close_to_tell": 7}}, "r²SCAN against TASK": {"on_each_pair's_order": {"agree": 8, "disagree": 0, "too_close_to_tell": 7}, "mean_difference": 0.0, "mean_absolute_difference_as_percent_of_the_mean_size": 0.0}, "LAK against TASK": {"on_each_pair's_order": {"agree": 8, "disagree": 0, "too_close_to_tell": 7}, "mean_difference": 0.0, "mean_absolute_difference_as_percent_of_the_mean_size": 0.0}, "HSE06 against TASK": {"on_each_pair's_order": {"agree": 0, "disagree": 0, "too_close_to_tell": 1}, "mean_difference": 0.0, "mean_absolute_difference_as_percent_of_the_mean_size": 0.0}}}, {"quantity": "the change in the gap between the host's band edges, at the undoped lattice, in eV", "methods_and_checks": ["Plane-wave PAW calculations in VASP 6.6.1 (our patched build) of ordered supercells with the undoped lattice, on r²SCAN's structures (with rVV10 in a layered host), with no spin–orbit coupling. Our own script unfolds their bands onto the host's. None of these functionals has the carriers' dynamical screening, which narrows a real doped crystal's gap, and only the hybrid has part of their exchange. The gap's narrowing by carriers missed our check: for Si in β-Ga₂O₃ and Zn in GaAs, HSE06 gave only about 12% of that inferred from measurements, and the meta-GGAs about 5%. For 11 isovalent dopants in tetrahedral hosts and In₂O₃, HSE06's change of gap, with the lattice free, always had the measured sign, and a median error of 0.02 eV, or 18% (15 to 34% in the meta-GGAs). It missed our check on the differences between one host's dopants. The array's shape matters. For 147 dopants in two shapes of cell, scaled to one concentration, r²SCAN's change of gap differed by a median of 0.012 eV (28% of it), and for one in ten by over 0.04 eV, or more than its own size. The edges are the host's own, at Γ and at Γ, and each is the mean of any states that the dopant splits, at one k-point of the cell. Its own states, a split-off one or another valley may lie further into the gap."], "agreement": {"margin": 0.01, "all methods": {"on_each_pair's_order": {"agree": 15, "disagree": 0}}, "r²SCAN against TASK": {"on_each_pair's_order": {"agree": 15, "disagree": 0}, "mean_difference": 0.0327, "mean_absolute_difference_as_percent_of_the_mean_size": 20.2}, "LAK against TASK": {"on_each_pair's_order": {"agree": 15, "disagree": 0}, "mean_difference": 0.011, "mean_absolute_difference_as_percent_of_the_mean_size": 8.5}, "HSE06 against TASK": {"on_each_pair's_order": {"agree": 1, "disagree": 0}, "mean_difference": 0.003, "mean_absolute_difference_as_percent_of_the_mean_size": 4.1}}}, {"quantity": "the change in the gap once the lattice is free, in eV", "methods_and_checks": ["Plane-wave PAW calculations in VASP 6.6.1 (our patched build) of ordered supercells with the undoped lattice, on r²SCAN's structures (with rVV10 in a layered host), with no spin–orbit coupling. Our own script unfolds their bands onto the host's. None of these functionals has the carriers' dynamical screening, which narrows a real doped crystal's gap, and only the hybrid has part of their exchange. The gap's narrowing by carriers missed our check: for Si in β-Ga₂O₃ and Zn in GaAs, HSE06 gave only about 12% of that inferred from measurements, and the meta-GGAs about 5%. For 11 isovalent dopants in tetrahedral hosts and In₂O₃, HSE06's change of gap, with the lattice free, always had the measured sign, and a median error of 0.02 eV, or 18% (15 to 34% in the meta-GGAs). It missed our check on the differences between one host's dopants. The array's shape matters. For 147 dopants in two shapes of cell, scaled to one concentration, r²SCAN's change of gap differed by a median of 0.012 eV (28% of it), and for one in ten by over 0.04 eV, or more than its own size. The edges are the host's own, at Γ and at Γ, and each is the mean of any states that the dopant splits, at one k-point of the cell. Its own states, a split-off one or another valley may lie further into the gap. To that is added the undoped host's change of gap, in r²SCAN, under the strain that would free the doped cell."], "agreement": {"margin": 0.01, "all methods": {"on_each_pair's_order": {"agree": 15, "disagree": 0}}, "r²SCAN against TASK": {"on_each_pair's_order": {"agree": 15, "disagree": 0}, "mean_difference": 0.033, "mean_absolute_difference_as_percent_of_the_mean_size": 23.7}, "LAK against TASK": {"on_each_pair's_order": {"agree": 15, "disagree": 0}, "mean_difference": 0.0117, "mean_absolute_difference_as_percent_of_the_mean_size": 10.1}, "HSE06 against TASK": {"on_each_pair's_order": {"agree": 1, "disagree": 0}, "mean_difference": 0.004, "mean_absolute_difference_as_percent_of_the_mean_size": 3.0}}}, {"quantity": "the Fermi level's depth into the valence band, in eV", "methods_and_checks": ["Plane-wave PAW calculations in VASP 6.6.1 (our patched build) of ordered supercells with the undoped lattice, on r²SCAN's structures (with rVV10 in a layered host), with no spin–orbit coupling. Our own script unfolds their bands onto the host's. The rise of the absorption edge, or of the Fermi level over the valence edge, missed our check: for 10 donors in oxides and GaN, HSE06's was always above the measured one, by a median of 0.24 eV, or 82%, and the meta-GGAs' by 0.23 to 0.29 eV. It had the right order in 39 of the 41 pairs of one lab's samples that differ by over 0.05 eV. Between two shapes of cell, for 120 donors and acceptors in r²SCAN, the dopant's effect on the Fermi level differed by a median of 0.006 eV (2% of its depth), and for one in ten by over 0.04 eV (9%). Its effect on the mass differed by under 4% of the mass for nine in ten."], "agreement": {"margin": 0.03, "all methods": {"on_each_pair's_order": {"agree": 0, "disagree": 0, "too_close_to_tell": 6}}, "TASK against r²SCAN": {"on_each_pair's_order": {"agree": 0, "disagree": 0, "too_close_to_tell": 6}, "mean_difference": 0.0025, "mean_absolute_difference_as_percent_of_the_mean_size": 2.1}, "LAK against r²SCAN": {"on_each_pair's_order": {"agree": 0, "disagree": 0, "too_close_to_tell": 6}, "mean_difference": -0.00025, "mean_absolute_difference_as_percent_of_the_mean_size": 0.5}}}, {"quantity": "the holes' optical mass, in free electron masses", "methods_and_checks": ["Plane-wave PAW calculations in VASP 6.6.1 (our patched build) of ordered supercells with the undoped lattice, on r²SCAN's structures (with rVV10 in a layered host), with no spin–orbit coupling. Our own script unfolds their bands onto the host's. The masses missed our check against measured plasma energies: for 10 pairs of host and dopant, HSE06's median error was 32%, and the meta-GGAs' 19 to 34%. In HSE06, Mo in In₂O₃ got no mass, and counts as a miss. P in Ge was within 1%, Sn in In₂O₃ about 10% too light, C in GaAs 45% too heavy, and Nb in SrTiO₃ 65% too light. Two labs' masses for Al in ZnO themselves differ by a factor of 1.8. Between two shapes of cell, for 120 donors and acceptors in r²SCAN, the dopant's effect on the Fermi level differed by a median of 0.006 eV (2% of its depth), and for one in ten by over 0.04 eV (9%). Its effect on the mass differed by under 4% of the mass for nine in ten."], "agreement": {"margin": 0.04, "all methods": {"on_each_pair's_order": {"agree": 0, "disagree": 0, "too_close_to_tell": 6}}, "TASK against r²SCAN": {"on_each_pair's_order": {"agree": 0, "disagree": 0, "too_close_to_tell": 6}, "mean_difference": -0.00275, "mean_absolute_difference_as_percent_of_the_mean_size": 0.5}, "LAK against r²SCAN": {"on_each_pair's_order": {"agree": 0, "disagree": 0, "too_close_to_tell": 6}, "mean_difference": 0.0065, "mean_absolute_difference_as_percent_of_the_mean_size": 1.2}}}, {"quantity": "the holes' optical mass over that of the undoped host's rigid bands with as many, less one, in %", "methods_and_checks": ["Plane-wave PAW calculations in VASP 6.6.1 (our patched build) of ordered supercells with the undoped lattice, on r²SCAN's structures (with rVV10 in a layered host), with no spin–orbit coupling. Our own script unfolds their bands onto the host's. Between two shapes of cell, for 120 donors and acceptors in r²SCAN, the dopant's effect on the Fermi level differed by a median of 0.006 eV (2% of its depth), and for one in ten by over 0.04 eV (9%). Its effect on the mass differed by under 4% of the mass for nine in ten."], "agreement": {"margin": 8.0, "all methods": {"on_each_pair's_order": {"agree": 0, "disagree": 0, "too_close_to_tell": 6}}, "TASK against r²SCAN": {"on_each_pair's_order": {"agree": 0, "disagree": 0, "too_close_to_tell": 6}, "mean_difference": 0.5, "mean_absolute_difference_as_percent_of_the_mean_size": null}, "LAK against r²SCAN": {"on_each_pair's_order": {"agree": 0, "disagree": 0, "too_close_to_tell": 6}, "mean_difference": 0.5, "mean_absolute_difference_as_percent_of_the_mean_size": null}}}, {"quantity": "the rise of the vertical absorption edge with holes, at the undoped lattice, in eV", "methods_and_checks": ["Plane-wave PAW calculations in VASP 6.6.1 (our patched build) of ordered supercells with the undoped lattice, on r²SCAN's structures (with rVV10 in a layered host), with no spin–orbit coupling. Our own script unfolds their bands onto the host's. None of these functionals has the carriers' dynamical screening, which narrows a real doped crystal's gap, and only the hybrid has part of their exchange. The rise of the absorption edge, or of the Fermi level over the valence edge, missed our check: for 10 donors in oxides and GaN, HSE06's was always above the measured one, by a median of 0.24 eV, or 82%, and the meta-GGAs' by 0.23 to 0.29 eV. It had the right order in 39 of the 41 pairs of one lab's samples that differ by over 0.05 eV."], "agreement": {"margin": 0.03, "all methods": {"on_each_pair's_order": {"agree": 5, "disagree": 0, "too_close_to_tell": 1}}, "TASK against r²SCAN": {"on_each_pair's_order": {"agree": 5, "disagree": 0, "too_close_to_tell": 1}, "mean_difference": -0.0442, "mean_absolute_difference_as_percent_of_the_mean_size": 21.7}, "LAK against r²SCAN": {"on_each_pair's_order": {"agree": 5, "disagree": 0, "too_close_to_tell": 1}, "mean_difference": -0.0225, "mean_absolute_difference_as_percent_of_the_mean_size": 11.0}}}, {"quantity": "the lattice's mean linear strain over the dopants' density, in Å³", "methods_and_checks": [{"for": ["N", "P", "Cl", "As", "Sb"], "about": "r²SCAN in VASP 6.6.1 (our patched build): the stress of an ordered supercell, relaxed at the undoped lattice, over the host's stiffness. Against measured lattices, for 17 dopants in Si, Ge, diamond, GaAs, GaSb and two oxides, the median error in the strain over the dopants' density was 0.25 Å³, or 9%, with every sign right, which passed our check. In those oxides, Nb's in SrTiO₃ was 1% too large, and Sn's in In₂O₃ 37% too small. It has no layered host."}, {"for": ["Br", "I"], "about": "r²SCAN in VASP 6.6.1 (our patched build): the stress of an ordered supercell, relaxed at the undoped lattice, over the host's stiffness. Against measured lattices, for 17 dopants in Si, Ge, diamond, GaAs, GaSb and two oxides, the median error in the strain over the dopants' density was 0.25 Å³, or 9%, with every sign right, which passed our check. In those oxides, Nb's in SrTiO₃ was 1% too large, and Sn's in In₂O₃ 37% too small. It has no layered host. "}]}, {"quantity": "the scattering potential for holes, in eV Å³", "methods_and_checks": ["Plane-wave PAW calculations in VASP 6.6.1 (our patched build) of ordered supercells with the undoped lattice, on r²SCAN's structures (with rVV10 in a layered host), with no spin–orbit coupling. Our own script unfolds their bands onto the host's. The array folds host states near the valence edge onto each other, and the dopant's self-consistent potential mixes them. The scattering potential is the root-mean-square matrix element between those that first become nearly level, about 0.21 eV from the edge and 0.52 Å⁻¹ apart, times the cell's volume. Where a second band is nearly level at the same wavevector, the mean includes the element with it too, which may be zero by symmetry. In the Born approximation the rate of scattering between them goes as its square. It isn't a mobility, and says nothing of scattering between other states. It's left out where the dopant mixes them strongly with further levels. It hasn't been checked against measurements."], "agreement": {"margin": 10.0, "all methods": {"on_each_pair's_order": {"agree": 5, "disagree": 0, "too_close_to_tell": 1}}, "TASK against r²SCAN": {"on_each_pair's_order": {"agree": 5, "disagree": 0, "too_close_to_tell": 1}, "mean_difference": 5.0, "mean_absolute_difference_as_percent_of_the_mean_size": 7.5}, "LAK against r²SCAN": {"on_each_pair's_order": {"agree": 6, "disagree": 0}, "mean_difference": 2.75, "mean_absolute_difference_as_percent_of_the_mean_size": 4.9}}}, {"quantity": "the Fermi level's depth into the conduction band, in eV", "methods_and_checks": ["Plane-wave PAW calculations in VASP 6.6.1 (our patched build) of ordered supercells with the undoped lattice, on r²SCAN's structures (with rVV10 in a layered host), with no spin–orbit coupling. Our own script unfolds their bands onto the host's. The rise of the absorption edge, or of the Fermi level over the valence edge, missed our check: for 10 donors in oxides and GaN, HSE06's was always above the measured one, by a median of 0.24 eV, or 82%, and the meta-GGAs' by 0.23 to 0.29 eV. It had the right order in 39 of the 41 pairs of one lab's samples that differ by over 0.05 eV. Between two shapes of cell, for 120 donors and acceptors in r²SCAN, the dopant's effect on the Fermi level differed by a median of 0.006 eV (2% of its depth), and for one in ten by over 0.04 eV (9%). Its effect on the mass differed by under 4% of the mass for nine in ten."]}, {"quantity": "the electrons' optical mass, in free electron masses", "methods_and_checks": ["Plane-wave PAW calculations in VASP 6.6.1 (our patched build) of ordered supercells with the undoped lattice, on r²SCAN's structures (with rVV10 in a layered host), with no spin–orbit coupling. Our own script unfolds their bands onto the host's. The masses missed our check against measured plasma energies: for 10 pairs of host and dopant, HSE06's median error was 32%, and the meta-GGAs' 19 to 34%. In HSE06, Mo in In₂O₃ got no mass, and counts as a miss. P in Ge was within 1%, Sn in In₂O₃ about 10% too light, C in GaAs 45% too heavy, and Nb in SrTiO₃ 65% too light. Two labs' masses for Al in ZnO themselves differ by a factor of 1.8. Between two shapes of cell, for 120 donors and acceptors in r²SCAN, the dopant's effect on the Fermi level differed by a median of 0.006 eV (2% of its depth), and for one in ten by over 0.04 eV (9%). Its effect on the mass differed by under 4% of the mass for nine in ten."], "agreement": {"margin": 0.02, "all methods": {"on_each_pair's_order": {"agree": 0, "disagree": 0, "too_close_to_tell": 1}}, "HSE06 against TASK": {"on_each_pair's_order": {"agree": 0, "disagree": 0, "too_close_to_tell": 1}, "mean_difference": -0.0255, "mean_absolute_difference_as_percent_of_the_mean_size": 9.2}, "r²SCAN against TASK": {"on_each_pair's_order": {"agree": 0, "disagree": 0, "too_close_to_tell": 1}, "mean_difference": -0.02, "mean_absolute_difference_as_percent_of_the_mean_size": 7.2}, "LAK against TASK": {"on_each_pair's_order": {"agree": 0, "disagree": 0, "too_close_to_tell": 1}, "mean_difference": -0.0185, "mean_absolute_difference_as_percent_of_the_mean_size": 6.7}}}, {"quantity": "the electrons' optical mass over that of the undoped host's rigid bands with as many, less one, in %", "methods_and_checks": ["Plane-wave PAW calculations in VASP 6.6.1 (our patched build) of ordered supercells with the undoped lattice, on r²SCAN's structures (with rVV10 in a layered host), with no spin–orbit coupling. Our own script unfolds their bands onto the host's. Between two shapes of cell, for 120 donors and acceptors in r²SCAN, the dopant's effect on the Fermi level differed by a median of 0.006 eV (2% of its depth), and for one in ten by over 0.04 eV (9%). Its effect on the mass differed by under 4% of the mass for nine in ten."], "agreement": {"margin": 8.0, "all methods": {"on_each_pair's_order": {"agree": 0, "disagree": 0, "too_close_to_tell": 1}}, "HSE06 against TASK": {"on_each_pair's_order": {"agree": 0, "disagree": 0, "too_close_to_tell": 1}, "mean_difference": 0.0, "mean_absolute_difference_as_percent_of_the_mean_size": null}, "r²SCAN against TASK": {"on_each_pair's_order": {"agree": 0, "disagree": 0, "too_close_to_tell": 1}, "mean_difference": 0.0, "mean_absolute_difference_as_percent_of_the_mean_size": null}, "LAK against TASK": {"on_each_pair's_order": {"agree": 0, "disagree": 0, "too_close_to_tell": 1}, "mean_difference": -1.0, "mean_absolute_difference_as_percent_of_the_mean_size": null}}}, {"quantity": "the rise of the vertical absorption edge with electrons, at the undoped lattice, in eV", "methods_and_checks": ["Plane-wave PAW calculations in VASP 6.6.1 (our patched build) of ordered supercells with the undoped lattice, on r²SCAN's structures (with rVV10 in a layered host), with no spin–orbit coupling. Our own script unfolds their bands onto the host's. None of these functionals has the carriers' dynamical screening, which narrows a real doped crystal's gap, and only the hybrid has part of their exchange. The rise of the absorption edge, or of the Fermi level over the valence edge, missed our check: for 10 donors in oxides and GaN, HSE06's was always above the measured one, by a median of 0.24 eV, or 82%, and the meta-GGAs' by 0.23 to 0.29 eV. It had the right order in 39 of the 41 pairs of one lab's samples that differ by over 0.05 eV."]}]}